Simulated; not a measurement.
{"title": "Selective deposition: WF₆ [tungsten hexafluoride] on a layer of the inhibitor SiMe₂(NMe₂)₂ [bis(dimethylamino)dimethylsilane] on amorphous Al₂O₃ with 7.2 OH per nm²", "layer": {"each_molecule_binds_by": "SiMe₂(NMe₂)₂ + H* → SiC₄H₁₂N* + C₂H₇N", "molecules_in_the_full_cell": 2, "molecules_per_nm2": 1.8, "note": "The layer is taken as given here, whether or not it would form and last at a process's temperature."}, "notation": "A star marks what is bound to the surface, and an inhibitor's group is written as its formula in square brackets.", "series": [{"series": "Selective deposition: WF₆ [tungsten hexafluoride] on a layer of SiMe₂(NMe₂)₂ [bis(dimethylamino)dimethylsilane] on each surface", "what_changes": "the surface"}, {"series": "Selective deposition: each precursor on a layer of SiMe₂(NMe₂)₂ [bis(dimethylamino)dimethylsilane] on amorphous Al₂O₃ with 7.2 OH per nm²", "what_changes": "the precursor"}, {"series": "Selective deposition: WF₆ [tungsten hexafluoride] on a layer of each inhibitor on amorphous Al₂O₃ with 7.2 OH per nm²", "what_changes": "the inhibitor"}], "method": {"slab": "The slab was cut from a glass that the learned potential PET-MAD-S 1.6 quenched from the melt, and that r²SCAN+rVV10 relaxed to zero stress. Its lower part is held, and carries three split water molecules. That potential placed the water, and annealed the slab, and r²SCAN+rVV10 then chose among several forms. Learned potentials proposed the layer's packing. For this record DFT relaxed all but the 52 held atoms of the slab's 145 (Al₃₆Si₂C₈H₃₆N₂O₆₁), in a periodic cell of 10.36 by 10.70 Å at 90° (1.11 nm²) that is 30 Å high. Those atoms and that height are the full layer's.", "dft": "Plane-wave PAW DFT, with a cutoff of 570 eV (around which the plane waves fade out), the Γ point alone, Gaussian smearing of 0.01 eV and a dipole correction. Each gas is one molecule in a box, at the same cutoff. Structures were converged on r²SCAN+rVV10's own forces, to 0.05 eV/Å, or at worst 0.1, unless a doubt says otherwise, by our optimiser, in which a learned potential only chooses the next point. Each energy is then a single point with a search for lower electronic states, magnetic ones included. The values in HSE06-D3(BJ), optB88-vdW and rev-vdW-DF2 are such single points on r²SCAN+rVV10's structures, and not those methods' own minima or saddles.", "search": "The structures were proposed by the potential PET-MAD (PET-MAD-S 1.6, learned from r²SCAN without spin), with D3(BJ) added. For binding, the whole precursor was dropped on the layer from up to 32 starts, and the lowest were briefly annealed with the layer. A reaction's own start counts as bound too, unless the potential's way in to it has a hump that would hinder it. A lower start behind such a hump is noted, or listed as a reaction if it binds by over 1.8 eV. Each search's energies count from the lowest, in DFT, of a few forms of the layer alone, among them any lower one that it had itself made. These reactions were searched, unless a note says otherwise: the sort that is fastest on the clean face and up to two others, at the roomiest places that the layer leaves, and the likeliest of a few sorts of attack on the inhibitor. For each, the precursor was lowered into the layer from up to 32 starts, held with its bonds half made, and annealed. The lowest structures were climbed to saddles, or scanned along those bonds. Where the top was low, the precursor was also drawn back out by stages, to look for a higher point on its way in. DFT then converged the best path's top and its products, but didn't follow the path between them. A saddle has a negative curvature in DFT along the reacting bonds, and may have soft unstable motions besides. Where none was reached, the top is a structure that springs held, without the springs' energy, which can lie above or below the true saddle. Where the way in has a top too, the values are for the one whose free energy at 500 K is estimated to be higher, and each rate takes whichever is higher by its own method and temperature. A second learned potential also annealed some of the best structures, and its structure is used where DFT found that clearly lower. A lower pose or path, or another reaction altogether, may exist.", "states": "All of these are r²SCAN+rVV10's, unless a key names another method. An atom's number is its place in the cell, and a bonded neighbour is any atom within about 1.3 times the sum of the covalent radii, which at a saddle can be a mere contact. Energies count from the surface before the step, with any arriving gas far away. A slab's gap and edges are those of the whole thin slab at its k-points, surface states and underside included, so they aren't the material's own. The dipole is the whole cell's, and is positive where its positive end is on top. The room above a site is the mean distance to the inhibitors' nearest heavy atom from points 1.5, 3 and 4.5 Å above it, each counted up to 6 Å. Positions are those of the precursor and the atoms that hold it, with the vacuum along +z.", "rates": "Rates are by transition-state theory, from each named method's energies on r²SCAN+rVV10's structures, with a value for each temperature. The spread is the range of the methods' logarithms. rev-vdW-DF2 and optB88-vdW are close kin, so their agreement shows little. Gases are ideal, with their translation, rigid rotation, symmetry number and spin. Calculated vibrations are r²SCAN+rVV10's harmonic ones, of the whole molecule and of the surface's light atoms that it engages. A small imaginary one counts as real, and any under 50 cm⁻¹ is raised to that. Vibrations from the clean face are r²SCAN+rVV10's harmonic ones for the same sort of state without the inhibitor, so they leave out any entropy that crowding takes. Estimated vibrations come from a rule of ours, which turns a gas's rigid motions into soft vibrations and is fitted to calculated ones, so their prefactors are only typical ones. On 919 calculated states, most of them outside that fit, it misses the free energy's thermal part by 12% on average (about 13-fold in a rate at 280 °C), and by far more with bulky ligands, so it's shifted to match a like calculated state where there is one. Every site is taken to cover 0.2 nm², to match the calculated one, to ignore its neighbours and to trap each molecule that strikes it while it's empty. Desorption follows from that by detailed balance. “At once” marks a constant over kT/h, about 10¹³ s⁻¹, where this theory fails and no spread is given. A reaction's rate is how fast an unreacted site is converted for good, if that were its only reaction. A product can fall back until its by-product leaves, or until a further step uses it up, which is assumed to take a second. Only the time that a site spends unreacted is counted, so a rate can exceed that step's. The rate includes the wait for a molecule, so it can't exceed the collisions, and methods that all reach that limit may still differ on the barrier. Tunnelling, other conformers and a weakly bound molecule's free gliding are left out, so the spread isn't the whole error. These are single steps on an ideal face, and not rates of growth. An unbonded top on the way in has a loose molecule's estimate, plus 0.14 eV at 500 K, which is the mean excess of six such tops' own vibrations on oxides."}, "known_errors": ["This method's transition states missed our check against measurements: r²SCAN+rVV10 put 18 of 19, mostly of small molecules on silicon and metals, lower against the gas than experiments do, and was off by 0.38 eV on average (76% of their mean size, or 3.7 decades in a rate at 250 °C), and rev-vdW-DF2 by 0.30 eV (59%). A second check judged r²SCAN+rVV10's mean errors by pass marks that we fixed beforehand. Its measurements are mostly of small molecules, and its desorptions mostly of weakly bound ones, near 200 K. The 55 free-energy barriers to desorption from metals were 22% off, mostly too high, which passes, but is no better than guessing one value for all (rev-vdW-DF2 was 30% off, mostly too low, and misses). Without Au and Ag r²SCAN+rVV10's error is 32%, which would miss. The 31 on bare oxides and graphite were 18% off, which passes (rev-vdW-DF2 was 29% off, and misses). The 20 prefactors of desorption were 1.5 decades off, mostly too high, which only just passes, but is no better than guessing one value for all. The 16 free-energy barriers to a first reaction on metals were 26% off, mostly too low, which misses (rev-vdW-DF2 was 26% off, mostly too low, and misses). The 14 free-energy barriers to a layer's decomposition on metals were 51% off, mostly too high, which misses, and is no better than guessing one value for all (rev-vdW-DF2 was 50% off, and misses). The worst was four times too high, in a perfect layer that left its fragments no free site, and 3 more layers gave no value. The 10 chances that a precursor reacts at a collision were 4.2 decades off, too high in 8, which misses, and is no better than guessing one value for all (rev-vdW-DF2 was 4.0 decades off, too high in 8, and misses). About half of those references are our estimates from the dose that saturates a face, whereas the calculation is for its best site. The 12 chances that H₂ or CH₄ reacts at a collision with a metal were 1.6 decades off, too high in 12, which passes (rev-vdW-DF2 was 1.0 decades off, too high in 10, and passes). The 43 full layers' densities were 27% off, which misses. On metals the outcome was right for 42 of 43 molecules that react on heating, and 18 of 27 that leave whole, which misses. Another 5 of its slowest cases hadn't ended. No rate was checked for a precursor of Mo, Ru or Hf, on a native oxide, or for any precursor on a layer.", "The layer is one packing in a small periodic cell, on an ideal slab, and a missing molecule repeats in every cell. A real layer has a range of gaps, and boundaries and dirt, and can spread aside to make room. A co-reactant can also change it, as by hydrolysing a silane's remaining ligands. So these numbers don't say whether a real film grows. No barrier in a layer has been checked against a measurement.", "Forty cases on layers were searched again, from another seed and with twice the effort. In r²SCAN+rVV10, 76 bound states moved by 0.06 eV on average (5% of the binding), and three were lower by 0.2 to 0.9 eV. 126 reactions' tops moved by 0.15 eV (13% of their mean distance from the gas's level): 12 were lower by 0.2 to 1.3 eV, and 14 higher by 0.2 to 1.0. So the fastest rate at 250 °C moved over a hundredfold on 17 of 75 faces. Both searches share their potentials and their rules for sites, and can miss the same path.", "Outside the rates, energies are electronic ones, extrapolated to no smearing, with no zero-point, thermal or entropy terms and no spin–orbit coupling. They hold for this slab and coverage, and the slab's size wasn't varied for this case.", "These are calculated steps on ideal slabs, and no forecast of whether or where a film grows, even where the methods agree. A rule that we built on such steps called 22 of 50 published cases of selective deposition rightly (44%), where always saying “no selectivity” gets 25.", "The Al₂O₃ slab isn't in its lowest form. The values here count from the slab as it was prepared, unless they say otherwise."], "doubts": ["This is one patch of 1.1 nm² of one glass, whose sites differ from each other and from other patches'."], "on_the_full_layer": {"the_layer_alone": {"room_above_the_roomiest_site_Å": 3.2, "gap_eV": {"r²SCAN+rVV10": 3.34, "HSE06-D3(BJ)": 4.23}, "band_edges_from_the_vacuum_eV": {"r²SCAN+rVV10": {"highest_filled": -5.26, "lowest_empty": -1.92}, "HSE06-D3(BJ)": {"highest_filled": -5.93, "lowest_empty": -1.69}}, "dipole_e_Å": -0.13}, "binding": {"value": {"quantity": "adsorption energy of the whole precursor, which is negative where it binds", "eV": {"r²SCAN+rVV10": -0.39, "HSE06-D3(BJ)": -0.4, "optB88-vdW": -0.49, "rev-vdW-DF2": -0.3}, "agreement": "The slab's 4 methods with dispersion agree on the sign, and span 0.19 eV, or 49% of r²SCAN+rVV10's value."}, "held_by": "no bond or hydrogen bond, going by distances", "shortest_distances_Å": {"its F to the face's H": 2.47}, "height_of_its_W_above_the_undisturbed_layer's_highest_heavy_atom_Å": 1.2, "bader_charge_of_the_bound_molecule_e": -0.08}, "reactions": [{"sort": "exchange of its F with the face's O–H", "equation": "O–H* + WF₆ → O–WF₅* + HF"}, {"sort": "scission of its W–F bond", "equation": "WF₆ → WF₅* + F*"}, {"sort": "an attack across the Si–O bond that anchors the inhibitor", "equation": "O–[C₄H₁₂NSi]* + WF₆ → O–WF₅* + [C₄H₁₂NSi]F", "outcome": "DFT converged a saddle. On the way in between the inhibitors, the potential found no hump that lay above both its own top of the reaction and a level 1.1 eV under the gas.", "doubts": ["Some of these results are doubtful; see the notes after them."], "values": [{"quantity": "energy of the saddle, from the layer and the gas apart", "eV": {"r²SCAN+rVV10": 0.78, "HSE06-D3(BJ)": 0.98, "optB88-vdW": 0.81, "rev-vdW-DF2": 1.07}, "agreement": "The slab's 4 methods with dispersion agree on the sign, and span 0.29 eV, or 37% of r²SCAN+rVV10's value."}, {"quantity": "barrier, from the bound precursor to the saddle", "eV": {"r²SCAN+rVV10": 1.16, "HSE06-D3(BJ)": 1.39, "optB88-vdW": 1.3, "rev-vdW-DF2": 1.37}, "agreement": "The slab's 4 methods with dispersion span 0.23 eV, or 20% of r²SCAN+rVV10's value."}, {"quantity": "reaction energy with all the products on the surface, from the layer and the gas apart", "eV": {"r²SCAN+rVV10": -1.16, "HSE06-D3(BJ)": -1.23, "optB88-vdW": -1.21, "rev-vdW-DF2": -0.97}, "agreement": "The slab's 4 methods with dispersion agree on the sign, and span 0.26 eV, or 22% of r²SCAN+rVV10's value."}, {"quantity": "reaction energy with its last product in the gas, from the layer and the gas apart", "eV": {"r²SCAN+rVV10": -0.58, "HSE06-D3(BJ)": -0.64, "optB88-vdW": -0.45, "rev-vdW-DF2": -0.51}, "agreement": "The slab's 4 methods with dispersion agree on the sign, and span 0.19 eV, or 33% of r²SCAN+rVV10's value."}], "states": [{"state": "the reaction's top", "energy_eV": 0.78, "lengths_Å": {"Si110–F147": 1.92, "W146–O108": 1.87, "Si110–O108": 1.86, "W146–F147": 2.08}, "height_of_its_W_above_the_undisturbed_layer's_highest_heavy_atom_Å": -1.3, "other_changes_among_the_surface's_own_bonds": "Al73–O108 parted", "bonded_neighbours_Å": {"O108": "Si110 1.86, W146 1.87", "Si110": "N120 1.77, O108 1.86, C111 1.89, C115 1.89, F147 1.92", "W146": "O108 1.87, F150 1.87, F149 1.87, F148 1.87, F151 1.90, F152 1.93, F147 2.08", "F147": "Si110 1.92, W146 2.08"}, "bader_charges_e": {"O108": -1.26, "Si110": 3.09, "W146": 3.38, "F147": -0.77}, "gap_eV": {"r²SCAN+rVV10": 1.54, "HSE06-D3(BJ)": 2.55}, "dipole_e_Å": -0.71}, {"state": "the products on the surface", "energy_eV": -1.16, "lengths_Å": {"Si110–F147": 1.61, "W146–O108": 1.78, "Si110–O108": 4.45, "W146–F147": 4.08}, "height_of_its_W_above_the_undisturbed_layer's_highest_heavy_atom_Å": -1.4, "bonded_neighbours_Å": {"O108": "W146 1.78, Al73 1.93", "Si110": "F147 1.61, N120 1.73, C111 1.85, C115 1.85", "W146": "O108 1.78, F149 1.84, F152 1.85, F151 1.88, F150 1.89, F148 1.90", "F147": "Si110 1.61"}, "bader_charges_e": {"O108": -1.15, "Si110": 3.12, "W146": 3.39, "F147": -0.88}, "gap_eV": {"r²SCAN+rVV10": 1.13, "HSE06-D3(BJ)": 2.13}, "dipole_e_Å": -0.64}, {"state": "the surface without what leaves", "energy_eV": -0.58, "lengths_Å": {"W146–O108": 1.78}, "height_of_its_W_above_the_undisturbed_layer's_highest_heavy_atom_Å": -1.3, "bonded_neighbours_Å": {"O108": "W146 1.78, Al73 1.91", "W146": "O108 1.78, F149 1.85, F152 1.85, F151 1.87, F150 1.89, F148 1.90"}, "bader_charges_e": {"O108": -1.15, "W146": 3.4}, "gap_eV": {"r²SCAN+rVV10": 1.2, "HSE06-D3(BJ)": 2.2}, "dipole_e_Å": -0.56}], "notes_on_the_results": {"doubts": ["Its saddle wasn't followed down to the reactants and the products."]}}], "rates": {"celsius": [250, 400, 550], "gas_pressure_Pa": 10, "log10_collisions_with_a_site_per_second": [4.1, 4.1, 4.0], "the_whole_molecule": {"vibrations": "estimated", "entropy_of_adsorption_J_per_mol_K_at_400_C_and_1_bar": -146, "desorption": {"log10_rate_constant_per_second": {"r²SCAN+rVV10": ["at once", "at once", "at once"], "rev-vdW-DF2": ["at once", "at once", "at once"], "optB88-vdW": [12.2, 12.9, "at once"], "HSE06-D3(BJ)": [13.0, "at once", "at once"]}}, "log10_share_of_sites_taken_if_it_did_not_react": {"r²SCAN+rVV10": [-9.0, -9.6, -10.0], "rev-vdW-DF2": [-9.8, -10.2, -10.5], "optB88-vdW": [-8.0, -8.9, -9.3], "HSE06-D3(BJ)": [-8.8, -9.5, -9.9], "spread": [1.8, 1.3, 1.2]}}, "reactions": [{"equation": "O–H* + WF₆ → O–WF₅* + HF"}, {"equation": "WF₆ → WF₅* + F*"}, {"equation": "O–[C₄H₁₂NSi]* + WF₆ → O–WF₅* + [C₄H₁₂NSi]F, where the inhibitor's group is in square brackets", "vibrations": "estimated", "over_its_transition_state_from_the_bound_molecule": {"log10_prefactor_per_second_at_400_C": 10.6, "log10_rate_constant_per_second": {"r²SCAN+rVV10": [-0.4, 2.0, 3.6], "rev-vdW-DF2": [-2.4, 0.5, 2.3], "optB88-vdW": [-1.7, 1.1, 2.8], "HSE06-D3(BJ)": [-2.5, 0.4, 2.3], "spread": [2.1, 1.6, 1.3]}}, "log10_rate_per_site_per_second_if_it_were_the_only_reaction": {"r²SCAN+rVV10": [-9.4, -7.6, -6.4], "rev-vdW-DF2": [-12.2, -9.8, -8.1], "optB88-vdW": [-9.7, -7.8, -6.5], "HSE06-D3(BJ)": [-11.4, -9.1, -7.6], "spread": [2.8, 2.2, 1.7]}}]}}, "on_the_layer_with_one_molecule_missing": {"the_layer_alone": {"room_above_the_roomiest_site_Å": 4.9, "gap_eV": {"r²SCAN+rVV10": 3.9, "HSE06-D3(BJ)": 4.78}, "band_edges_from_the_vacuum_eV": {"r²SCAN+rVV10": {"highest_filled": -5.75, "lowest_empty": -1.85}, "HSE06-D3(BJ)": {"highest_filled": -6.41, "lowest_empty": -1.63}}, "dipole_e_Å": -0.07}, "binding": {"doubts": ["Some of these results are doubtful; see the notes after them."], "value": {"quantity": "adsorption energy of the whole precursor, which is negative where it binds", "eV": {"r²SCAN+rVV10": -1.09, "HSE06-D3(BJ)": -1.05, "optB88-vdW": -0.92, "rev-vdW-DF2": -0.77}, "agreement": "The slab's 4 methods with dispersion agree on the sign, and span 0.32 eV, or 29% of r²SCAN+rVV10's value."}, "held_by": "bonding of its W to the face's O and hydrogen bonding of its F to the face's H", "shortest_distances_Å": {"its F to the face's H": 1.91, "its W to the face's O": 2.11}, "height_of_its_W_above_the_undisturbed_layer's_highest_heavy_atom_Å": -0.2, "bader_charge_of_the_bound_molecule_e": -0.24, "changes_among_the_surface's_own_bonds": "O69–H108 formed, and O79–H108 parted", "notes_on_the_results": {"doubts": ["A proton of the surface has already moved in the bound state, from which no path was searched, so a barrier from it is an upper limit, and a rate that waits on it a lower one."]}}, "reactions": [{"sort": "exchange of its F with the face's O–H", "equation": "O–H* + WF₆ → O–WF₅* + HF", "outcome": "DFT converged a saddle, which in the learned potential leads from the whole precursor to the products. On the way in between the inhibitors, the potential found no hump that lay above both its own top of the reaction and a level 1.1 eV under the gas.", "values": [{"quantity": "energy of the saddle, from the layer and the gas apart", "eV": {"r²SCAN+rVV10": -0.34, "HSE06-D3(BJ)": -0.3, "optB88-vdW": -0.24, "rev-vdW-DF2": -0.12}, "agreement": "The slab's 4 methods with dispersion agree on the sign, and span 0.22 eV, or 65% of r²SCAN+rVV10's value."}, {"quantity": "barrier, from the bound precursor to the saddle", "eV": {"r²SCAN+rVV10": 0.75, "HSE06-D3(BJ)": 0.75, "optB88-vdW": 0.67, "rev-vdW-DF2": 0.65}, "agreement": "The slab's 4 methods with dispersion span 0.10 eV, or 13% of r²SCAN+rVV10's value."}, {"quantity": "that top less the same reaction's on the clean face, each from its own reactants apart, in its own cell and at its own best site, which needn't be the same one", "eV": {"r²SCAN+rVV10": 0.3, "HSE06-D3(BJ)": 0.27, "optB88-vdW": 0.26, "rev-vdW-DF2": 0.22}, "agreement": "The slab's 4 methods with dispersion agree on the sign, and span 0.08 eV, or 27% of r²SCAN+rVV10's value."}, {"quantity": "reaction energy with all the products on the surface, from the layer and the gas apart", "eV": {"r²SCAN+rVV10": -1.78, "HSE06-D3(BJ)": -1.91, "optB88-vdW": -1.81, "rev-vdW-DF2": -1.63}, "agreement": "The slab's 4 methods with dispersion agree on the sign, and span 0.28 eV, or 16% of r²SCAN+rVV10's value."}, {"quantity": "reaction energy with its last product in the gas, from the layer and the gas apart", "eV": {"r²SCAN+rVV10": -0.98, "HSE06-D3(BJ)": -1.23, "optB88-vdW": -0.99, "rev-vdW-DF2": -0.88}, "agreement": "The slab's 4 methods with dispersion agree on the sign, and span 0.35 eV, or 36% of r²SCAN+rVV10's value."}], "states": [{"state": "the reaction's top", "energy_eV": -0.34, "lengths_Å": {"H107–F130": 1.14, "W129–O106": 1.93, "O106–H107": 1.21, "W129–F130": 2.24}, "height_of_its_W_above_the_undisturbed_layer's_highest_heavy_atom_Å": -0.4, "other_changes_among_the_surface's_own_bonds": "O69–H108 formed, and O79–H108 parted", "bonded_neighbours_Å": {"O106": "H107 1.21, Al75 1.83, W129 1.93", "H107": "F130 1.14, O106 1.21", "W129": "F134 1.84, F132 1.84, F131 1.86, F133 1.90, F135 1.90, F130 2.24, O106 1.93", "F130": "H107 1.14, W129 2.24"}, "bader_charges_e": {"O106": -1.29, "H107": 0.68, "W129": 3.43, "F130": -0.7}, "gap_eV": {"r²SCAN+rVV10": 1.75, "HSE06-D3(BJ)": 2.71}, "dipole_e_Å": -0.72}, {"state": "the products on the surface", "energy_eV": -1.78, "lengths_Å": {"H107–F130": 0.96, "W129–O106": 1.78, "O106–H107": 4.14, "W129–F130": 4.82}, "height_of_its_W_above_the_undisturbed_layer's_highest_heavy_atom_Å": -0.4, "other_changes_among_the_surface's_own_bonds": "O69–H108 formed, and O74–Al83, O79–H108 and O85–H110 parted", "bonded_neighbours_Å": {"O106": "W129 1.78, Al75 1.84", "H107": "F130 0.96", "W129": "O106 1.78, F134 1.85, F132 1.85, F131 1.88, F133 1.88, F135 1.89", "F130": "H107 0.96"}, "bader_charges_e": {"O106": -1.17, "H107": 0.73, "W129": 3.41, "F130": -0.78}, "gap_eV": {"r²SCAN+rVV10": 2.3, "HSE06-D3(BJ)": 3.45}, "dipole_e_Å": -0.36}, {"state": "the surface without what leaves", "energy_eV": -0.98, "lengths_Å": {"W129–O106": 1.79}, "height_of_its_W_above_the_undisturbed_layer's_highest_heavy_atom_Å": -0.4, "other_changes_among_the_surface's_own_bonds": "O69–H108 formed, and O79–H108 parted", "bonded_neighbours_Å": {"O106": "W129 1.79, Al75 1.82", "W129": "O106 1.79, F134 1.85, F132 1.85, F131 1.88, F133 1.88, F135 1.89"}, "bader_charges_e": {"O106": -1.19, "W129": 3.42}, "gap_eV": {"r²SCAN+rVV10": 1.97, "HSE06-D3(BJ)": 2.95}, "dipole_e_Å": -0.74}], "positions_Å": {"the reaction's top": "Al75 9.12 2.49 15.65; O106 9.99 2.62 17.25; H107 10.95 3.28 17.55; W129 9.60 2.58 19.13; F130 11.45 3.66 18.50; F131 8.62 2.12 20.64; F132 11.01 1.85 20.06; F133 9.18 0.78 18.70; F134 9.52 4.28 19.82; F135 7.85 2.96 18.50"}, "notes_on_the_results": {"doubts": ["Bonds that the equation doesn't show have changed in the products on the surface (H110–N121 formed), and its energy includes that."]}}, {"sort": "scission of its W–F bond", "equation": "WF₆ → WF₅* + F*, where the product has changes beyond this equation (1 F–H bond formed with the surface's H)"}, {"sort": "an attack across the Si–O bond that anchors the inhibitor", "equation": "O–[C₄H₁₂NSi]* + WF₆ → O–WF₅* + [C₄H₁₂NSi]F", "outcome": "DFT converged a saddle. On the way in between the inhibitors, the potential found no hump that lay above both its own top of the reaction and a level 1.1 eV under the gas.", "doubts": ["Some of these results are doubtful; see the notes after them."], "values": [{"quantity": "energy of the saddle, from the layer and the gas apart", "eV": {"r²SCAN+rVV10": -0.4, "HSE06-D3(BJ)": -0.22, "optB88-vdW": -0.38, "rev-vdW-DF2": -0.14}, "agreement": "The slab's 4 methods with dispersion agree on the sign, and span 0.26 eV, or 65% of r²SCAN+rVV10's value."}, {"quantity": "barrier, from the bound precursor to the saddle", "eV": {"r²SCAN+rVV10": 0.69, "HSE06-D3(BJ)": 0.83, "optB88-vdW": 0.54, "rev-vdW-DF2": 0.63}, "agreement": "The slab's 4 methods with dispersion span 0.29 eV, or 42% of r²SCAN+rVV10's value."}, {"quantity": "reaction energy with all the products on the surface, from the layer and the gas apart", "eV": {"r²SCAN+rVV10": -1.33, "HSE06-D3(BJ)": -1.34, "optB88-vdW": -1.34, "rev-vdW-DF2": -1.08}, "agreement": "The slab's 4 methods with dispersion agree on the sign, and span 0.26 eV, or 20% of r²SCAN+rVV10's value."}, {"quantity": "reaction energy with its last product in the gas, from the layer and the gas apart", "eV": {"r²SCAN+rVV10": -0.58, "HSE06-D3(BJ)": -0.66, "optB88-vdW": -0.5, "rev-vdW-DF2": -0.57}, "agreement": "The slab's 4 methods with dispersion agree on the sign, and span 0.16 eV, or 28% of r²SCAN+rVV10's value."}], "states": [{"state": "the reaction's top", "energy_eV": -0.4, "lengths_Å": {"Si111–F130": 1.83, "W129–O109": 1.88, "Si111–O109": 1.79, "W129–F130": 2.17}, "height_of_its_W_above_the_undisturbed_layer's_highest_heavy_atom_Å": -1.4, "other_changes_among_the_surface's_own_bonds": "O74–Al83 and O85–H110 parted", "bonded_neighbours_Å": {"O109": "Si111 1.79, W129 1.88", "Si111": "O109 1.79, F130 1.83, N121 1.86, C112 1.88, C116 1.89", "W129": "F134 1.86, F135 1.87, F131 1.87, F132 1.88, F133 1.91, F130 2.17, O109 1.88", "F130": "Si111 1.83, W129 2.17"}, "bader_charges_e": {"O109": -1.3, "Si111": 3.1, "W129": 3.4, "F130": -0.8}, "gap_eV": {"r²SCAN+rVV10": 2.71, "HSE06-D3(BJ)": 3.83}, "dipole_e_Å": -0.31}, {"state": "the products on the surface", "energy_eV": -1.33, "lengths_Å": {"Si111–F130": 1.6, "W129–O109": 1.78, "Si111–O109": 3.49, "W129–F130": 3.37}, "height_of_its_W_above_the_undisturbed_layer's_highest_heavy_atom_Å": -1.5, "other_changes_among_the_surface's_own_bonds": "O74–Al83 parted", "bonded_neighbours_Å": {"O109": "W129 1.78, Al73 1.96", "Si111": "F130 1.60, N121 1.77, C112 1.85, C116 1.85", "W129": "O109 1.78, F134 1.84, F135 1.85, F132 1.88, F131 1.90, F133 1.90", "F130": "Si111 1.60"}, "bader_charges_e": {"O109": -1.14, "Si111": 3.11, "W129": 3.4, "F130": -0.87}, "gap_eV": {"r²SCAN+rVV10": 2.44, "HSE06-D3(BJ)": 3.45}, "dipole_e_Å": -0.46}, {"state": "the surface without what leaves", "energy_eV": -0.58, "lengths_Å": {"W129–O109": 1.77}, "height_of_its_W_above_the_undisturbed_layer's_highest_heavy_atom_Å": -1.2, "bonded_neighbours_Å": {"O109": "W129 1.77, Al73 1.89", "W129": "O109 1.77, F132 1.84, F133 1.84, F131 1.87, F134 1.91, F135 1.91"}, "bader_charges_e": {"O109": -1.15, "W129": 3.4}, "gap_eV": {"r²SCAN+rVV10": 2.54, "HSE06-D3(BJ)": 3.77}, "dipole_e_Å": -0.84}], "notes_on_the_results": {"doubts": ["Its saddle wasn't followed down to the reactants and the products.", "Bonds that the equation doesn't show have changed in the reaction's top (H110–N121 formed, and Al73–O109 parted), and its energy includes that."]}}], "rates": {"celsius": [250, 400, 550], "gas_pressure_Pa": 10, "log10_collisions_with_a_site_per_second": [4.1, 4.1, 4.0], "the_whole_molecule": {"vibrations": "estimated", "entropy_of_adsorption_J_per_mol_K_at_400_C_and_1_bar": -188, "desorption": {"log10_prefactor_per_second_at_400_C": 17.7, "arrhenius_activation_energy_eV_at_400_C": {"r²SCAN+rVV10": 1.03, "rev-vdW-DF2": 0.71, "optB88-vdW": 0.86, "HSE06-D3(BJ)": 1.0}, "log10_rate_constant_per_second": {"r²SCAN+rVV10": [7.7, 10.0, 11.4], "rev-vdW-DF2": [10.8, 12.3, "at once"], "optB88-vdW": [9.4, 11.2, 12.4], "HSE06-D3(BJ)": [8.1, 10.2, 11.6], "spread": [3.1, 2.3, null]}}, "log10_share_of_sites_taken_if_it_did_not_react": {"r²SCAN+rVV10": [-3.6, -5.9, -7.3], "rev-vdW-DF2": [-6.7, -8.3, -9.3], "optB88-vdW": [-5.2, -7.2, -8.4], "HSE06-D3(BJ)": [-3.9, -6.2, -7.6], "spread": [3.1, 2.4, 2.0]}}, "reactions": [{"equation": "O–H* + WF₆ → O–WF₅* + HF", "vibrations": "calculated and from the clean face and estimated", "over_its_transition_state_from_the_bound_molecule": {"log10_prefactor_per_second_at_400_C": 13.3, "arrhenius_activation_energy_eV_at_400_C": {"r²SCAN+rVV10": 0.76, "rev-vdW-DF2": 0.66, "optB88-vdW": 0.68, "HSE06-D3(BJ)": 0.76}, "log10_rate_constant_per_second": {"r²SCAN+rVV10": [6.0, 7.6, 8.6], "rev-vdW-DF2": [6.9, 8.3, 9.2], "optB88-vdW": [6.7, 8.2, 9.1], "HSE06-D3(BJ)": [6.0, 7.6, 8.6], "spread": [0.9, 0.7, 0.6]}}, "log10_reverse_rate_constant_per_second": {"r²SCAN+rVV10": [-1.3, 1.6, 3.4], "rev-vdW-DF2": [-2.0, 1.0, 3.0], "optB88-vdW": [-2.5, 0.7, 2.7], "HSE06-D3(BJ)": [-2.9, 0.3, 2.4], "spread": [1.6, 1.3, 1.0]}, "desorption_of_its_by_product": {"log10_prefactor_per_second_at_400_C": 15.2, "arrhenius_activation_energy_eV_at_400_C": {"r²SCAN+rVV10": 0.7, "rev-vdW-DF2": 0.65, "optB88-vdW": 0.72, "HSE06-D3(BJ)": 0.58}, "log10_rate_constant_per_second": {"r²SCAN+rVV10": [8.4, 9.9, 10.8], "rev-vdW-DF2": [8.9, 10.3, 11.1], "optB88-vdW": [8.2, 9.8, 10.7], "HSE06-D3(BJ)": [9.5, 10.8, 11.6], "spread": [1.3, 1.0, 0.9]}}, "log10_chance_that_a_colliding_molecule_reacts_before_it_leaves": {"r²SCAN+rVV10": [-1.7, -2.4, -2.7], "rev-vdW-DF2": [-3.9, -4.0, -4.1], "optB88-vdW": [-2.6, -3.1, -3.3], "HSE06-D3(BJ)": [-2.1, -2.6, -3.0], "spread": [2.2, 1.6, 1.4]}, "log10_rate_per_site_per_second_if_it_were_the_only_reaction": {"r²SCAN+rVV10": [2.4, 1.7, 1.3], "rev-vdW-DF2": [0.3, 0.1, 0.0], "optB88-vdW": [1.5, 1.0, 0.7], "HSE06-D3(BJ)": [2.0, 1.4, 1.1], "spread": [2.1, 1.6, 1.3]}}, {"equation": "WF₆ → WF₅* + F*, where the product has changes beyond this equation (1 F–H bond formed with the surface's H)"}, {"equation": "O–[C₄H₁₂NSi]* + WF₆ → O–WF₅* + [C₄H₁₂NSi]F, where the inhibitor's group is in square brackets", "vibrations": "calculated and estimated", "over_its_transition_state_from_the_bound_molecule": {"log10_prefactor_per_second_at_400_C": 12.5, "log10_rate_constant_per_second": {"r²SCAN+rVV10": [4.8, 6.5, 7.6], "rev-vdW-DF2": [5.4, 7.0, 8.0], "optB88-vdW": [6.2, 7.6, 8.5], "HSE06-D3(BJ)": [3.5, 5.5, 6.8], "spread": [2.7, 2.1, 1.7]}}, "log10_rate_per_site_per_second_if_it_were_the_only_reaction": {"r²SCAN+rVV10": [1.2, 0.6, 0.3], "rev-vdW-DF2": [-1.3, -1.3, -1.3], "optB88-vdW": [1.0, 0.5, 0.2], "HSE06-D3(BJ)": [-0.5, -0.7, -0.8], "spread": [2.5, 1.9, 1.6]}}]}}, "run_times": ["annealing of the layer with the learned potential PET-MAD and D3(BJ), 2 runs (128 to 145 atoms): 451 to 628 s each on 16 vCPUs (AMD EPYC, Intel Xeon).", "search for the precursor's poses on the layer with the learned potential PET-MAD and D3(BJ), 2 runs (135 to 152 atoms): 829 to 890 s each on 16 vCPUs (AMD EPYC, Intel Xeon).", "search for the precursor's reaction in the layer with the learned potential PET-MAD and D3(BJ), 6 runs (135 to 152 atoms): 2,732 to 4,955 s each on 16 vCPUs (AMD EPYC, Intel Xeon).", "r²SCAN+rVV10 relaxation of a molecule in the DFT code, with the learned potential PET-MAD choosing the steps, 4 runs (2 to 19 atoms): 23 to 176 s each on 8 vCPUs (AMD EPYC, Intel Xeon).", "r²SCAN+rVV10 single point of a molecule in the DFT code, with a search for lower electronic states, 4 runs (2 to 19 atoms): 26 to 138 s each on 8 vCPUs (AMD EPYC, Intel Xeon).", "r²SCAN+rVV10 relaxation, with the learned potential PET-MAD choosing the steps, 24 runs (116 to 152 atoms): 18 to 325 s each on 16 vCPUs (AMD EPYC, Intel Xeon).", "anneals by molecular dynamics, and relaxations with a learned potential, and not DFT, 10 runs (135 to 152 atoms): 71 to 269 s each on one shared H100.", "r²SCAN+rVV10 single point, with a search for lower electronic states, 23 runs (116 to 152 atoms): 53 to 262 s each on 16 vCPUs (AMD EPYC, Intel Xeon).", "r²SCAN+rVV10 search for a saddle in the DFT code, with the learned potential PET-MAD choosing the steps, 6 runs (135 to 152 atoms): 71 to 1,018 s each on 16 vCPUs (AMD EPYC, Intel Xeon).", "r²SCAN+rVV10 held relaxation, with the learned potential PET-MAD choosing the steps, 3 runs (135 to 152 atoms): 45 to 49 s each on 16 vCPUs (AMD EPYC).", "rev-vdW-DF2 single point, with a search for lower electronic states, 2 runs (128 to 145 atoms): 34 to 43 s each on 16 vCPUs (AMD EPYC).", "optB88-vdW single point, with a search for lower electronic states, 2 runs (128 to 145 atoms): 35 to 159 s each on 16 vCPUs (AMD EPYC, Intel Xeon).", "HSE06-D3(BJ) single point, with a search for lower electronic states, 2 runs (128 to 145 atoms): 16 s each on one H100.", "rev-vdW-DF2 single point of a molecule in the DFT code, with a search for lower electronic states, 4 runs (2 to 19 atoms): 18 to 124 s each on 8 vCPUs (AMD EPYC, Intel Xeon).", "optB88-vdW single point of a molecule in the DFT code, with a search for lower electronic states, 4 runs (2 to 19 atoms): 21 to 123 s each on 8 vCPUs (AMD EPYC, Intel Xeon).", "HSE06-D3(BJ) single point of a molecule in the DFT code, with a search for lower electronic states (7 atoms): 13 s on one H200.", "HSE06-D3(BJ) single point of a molecule in the DFT code, with a search for lower electronic states (2 atoms): 21 s on 8 vCPUs (AMD EPYC).", "HSE06-D3(BJ) single point of a molecule in the DFT code, with a search for lower electronic states, 2 runs (19 atoms): 35 to 39 s each on 16 vCPUs (AMD EPYC).", "rev-vdW-DF2 single points on 11 structures in the DFT code, with a search for lower electronic states (152 atoms): 566 s on 16 vCPUs (AMD EPYC).", "optB88-vdW single points on 11 structures in the DFT code, with a search for lower electronic states (152 atoms): 552 s on 16 vCPUs (AMD EPYC).", "HSE06-D3(BJ) single points on 11 structures in the DFT code, with a search for lower electronic states (152 atoms): 2,649 s on 16 vCPUs (AMD EPYC).", "r²SCAN+rVV10 force constants by finite differences in the DFT code, 10 runs (128 to 152 atoms): 297 to 1,273 s each on 16 vCPUs (AMD EPYC, Intel Xeon).", "r²SCAN+rVV10 force constants by finite differences in the DFT code (7 atoms): 205 s on 8 vCPUs (AMD EPYC).", "rev-vdW-DF2 single points on 10 structures in the DFT code, with a search for lower electronic states (135 atoms): 725 s on 16 vCPUs (Intel Xeon).", "optB88-vdW single points on 10 structures in the DFT code, with a search for lower electronic states (135 atoms): 1,279 s on 16 vCPUs (Intel Xeon).", "HSE06-D3(BJ) single points on 10 structures in the DFT code, with a search for lower electronic states (135 atoms): 4,626 s on 16 vCPUs (Intel Xeon)."]}